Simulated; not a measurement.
{"subject": "Diffusion of one Au adatom on Co(0001) under 3% of biaxial tension", "series": ["Adatoms on Co(0001) under 3% of biaxial tension, in which the adatom changes", "Au adatoms on Co(0001), under strain, in which the biaxial strain changes"], "substrate": "The cell has Co₆₄ and one adatom, in 10.36 × 10.36 Å at 60°, and is 22.0 Å high. It was cut from the hcp crystal (a = 2.516 Å in RPBE, and r²SCAN+rVV10's c/a of 1.626), with close-packed rows along x, and its lowest 32 atoms are held. In RPBE the slab's moments of over 0.3 μB are all parallel. The clean slab was relaxed in each semilocal method, also from one random shake, which found nothing lower by over 0.02 eV. No other reconstruction was tried, whatever the real face does.", "method": {"RPBE": "Plane-wave PAW in the DFT code, with a cutoff of 420 eV (the middle of a smooth one), 3 × 3 k-points centred on Γ, Gaussian smearing of 0.15 eV extrapolated to zero, and a dipole correction. Spin is collinear, with a free moment. Each site and saddle is converged to 0.03 eV/Å on DFT's own forces, and each saddle's DFT curvature along its path is negative or nearly zero, unless a doubt says otherwise. Forces had an SCF tolerance of 1e-6 eV an atom, which is looser than the default. Each energy had the default, and the program's search for lower electronic states. In a magnetic slab that search keeps the order of the slab's moments.", "r²SCAN+rVV10": "Converged in the same way at its own lattice constant (-2.1%), with a cutoff of 510 eV. Its points began at RPBE's, and it had no search of its own for other sites or paths.", "search": "The learned potential PET-OMat-S v1.0.0, corrected to this case's 10 RPBE points, proposed the structures. From 6 unlike places it found 2 sites and traced 2 paths between sites, and 4 exchanges with one surface atom, of which DFT followed the lowest if it came within about 0.6 eV of the hops. Every energy here is DFT's, but which sites a saddle joins, and the stability of each point in other directions, rest on that corrected potential. An exchange that DFT didn't follow can still end far below the adatom's lowest site.", "left_out": "The energies have no zero-point or thermal part, and no spin–orbit coupling. The cell is neutral, and the surface has no defects but those named."}, "known_errors": ["No measurement on a strained, capped, alloyed or partly covered metal was compared. Against 87 measured barriers on flat faces, mostly of metals, r²SCAN+rVV10's median error is 26% (0.08 eV), more often too high than too low, which misses our mark of 20%. Between cases that share an adatom or a substrate and differ by over 0.1 eV, it has the right order in 169 of 186 pairs, with a mean error of 47% of the mean difference. The measurements have errors too, and those of different laboratories sometimes differ severalfold. On the 67 that all three have, the median errors are 25% in r²SCAN+rVV10, 26% in PBEsol and 19% in RPBE.", "Against 26 measured adsorption energies of metal atoms, nearly all on metals, r²SCAN+rVV10's median error is 26% (0.53 eV; always guessing the measured median gives 15%), and it binds too strongly in 21. That misses our mark of 10%.", "A harder search from other starts, begun on another potential, was made for 24 random cases of this sort. It changed none of 31 barriers by over 0.03 eV, and 2 more had a value in only one of the searches. Rearranged structures are only met by chance, and it met one over 0.1 eV below the usual search's lowest in 1 of those cases. In one its lowest site was 1.6 eV (20%) higher.", "In 15 random cases on flat metals, two more layers with a finer k-mesh and more vacuum changed barriers by a mean of 0.01 eV (2% of their mean size) and at most 0.03 eV, and adsorption energies by a mean of 0.04 eV (1% or less of their mean size) and at most 0.14 eV. In 1 case the larger cell gave no barrier. In one more the two cells' lowest sites were unlike structures, 2.8 eV apart.", "In 11 random cases on flat metals, a wider cell changed barriers by a mean of 0.01 eV (3% of their mean size) and at most 0.07 eV, and adsorption energies by a mean of 0.04 eV (1% of their mean size) and at most 0.11 eV. In one more the two cells' lowest sites were unlike structures, 1.1 eV apart."], "meanings": "An adsorption energy is from the clean slab and the free atom, and is negative where the atom binds. A barrier for hopping is the highest saddle on the lowest route that was found from the adatom's lowest site to a copy of it, less that site's energy. A structure counts as rearranged, and not as a site, if an atom of the slab has left its place, or if the adatom lies over 2 Å below where it would touch the slab from above (by covalent radii).", "energies_eV": {"barrier for hopping, in the easiest direction": {"RPBE": 0.084, "r²SCAN+rVV10": 0.114}, "adsorption energy": {"RPBE": -2.647, "r²SCAN+rVV10": -3.625}}, "rates_per_second": {"about": "At 25, 100, 250 and 400 °C, for crossing one copy of that saddle from the site that its barrier counts from, by transition-state theory with no tunnelling or recrossing. Every method takes RPBE's prefactors, which treat the adatom alone, on a held slab, as a quantum harmonic oscillator. The prefactors haven't been checked against measurements, and an error of 0.1 eV in a barrier changes a rate 49-fold at 25 °C and 5.6-fold at 400 °C.", "hopping, in the easiest direction": {"prefactor": "1.0e12, 1.0e12, 1.0e12, 1.0e12 (from vibrations of 1.3, 1.3 and 3.1 THz at the site, and 1.7 and 3.2 THz across the saddle)", "RPBE": "3.8e10, 7.4e10, 1.6e11, 2.4e11", "r²SCAN+rVV10": "1.2e10, 2.9e10, 8.0e10, 1.4e11"}}, "routes_in_RPBE": {"barrier for hopping, in the easiest direction": "Routes of this height span the whole plane. On the corrected potential one of them has 2 moves, of 1.4 and 1.5 Å, and advances by (2.6, 0.0) Å."}, "sites_and_saddles_in_RPBE": {"lowest site": {"place": "an hcp hollow (above an atom of the second layer)", "nearest_neighbours_A": "3 Co at 2.60", "height_over_the_clean_slab's_outermost_atom_A": 2.12, "most_displaced_atom_of_the_slab": "Co, by 0.04 Å", "adatom's_Bader_charge_e": -0.36, "adatom's_Hirshfeld_moment_muB_along_the_top_layer's": 0.11, "change_in_the_work_function_eV": -0.12, "atoms_around_the_adatom_A": "Au 0.00 0.00 0.00; Co -1.33 -0.77 -2.10; Co 0.00 1.53 -2.10; Co 1.33 -0.77 -2.10; Co -2.60 1.50 -2.11; Co 0.00 -3.00 -2.11; Co 2.60 1.50 -2.11; Co 0.00 0.00 -4.04"}, "saddle of the hop": {"energy_over_the_lowest_site_eV": 0.084, "place": "a bridge", "nearest_neighbours_A": "2 Co at 2.54, 1 Co at 2.98", "height_over_the_clean_slab's_outermost_atom_A": 2.14, "most_displaced_atom_of_the_slab": "Co, by 0.06 Å", "adatom's_Bader_charge_e": -0.36, "adatom's_Hirshfeld_moment_muB_along_the_top_layer's": 0.08, "change_in_the_work_function_eV": -0.11, "adatom's_rough_share_of_the_motion_along_the_path": 0.98, "atoms_around_the_adatom_A": "Au 0.00 0.00 0.00; Co -0.62 -1.21 -2.15; Co 0.74 1.14 -2.15; Co -1.84 1.07 -2.09; Co 1.98 -1.14 -2.09; Co -3.19 -1.16 -2.14; Co -0.59 3.34 -2.14; Co 0.71 -3.42 -2.14; Co 3.32 1.09 -2.14; Co 0.71 -0.41 -4.06"}, "other site 1": {"energy_over_the_lowest_site_eV": 0.037, "place": "an fcc hollow (above no atom of the second layer)", "nearest_neighbours_A": "1 Co at 2.60, 2 Co at 2.62", "height_over_the_clean_slab's_outermost_atom_A": 2.15, "most_displaced_atom_of_the_slab": "Co, by 0.03 Å", "adatom's_Bader_charge_e": -0.36, "adatom's_Hirshfeld_moment_muB_along_the_top_layer's": 0.07, "change_in_the_work_function_eV": -0.11, "atoms_around_the_adatom_A": "Au 0.00 0.00 0.00; Co 1.29 0.75 -2.13; Co -0.02 -1.52 -2.12; Co -1.33 0.74 -2.12; Co 2.57 -1.51 -2.14; Co -0.02 2.98 -2.14; Co -2.62 -1.51 -2.14"}}, "clean_surface": {"work_function_eV": {"RPBE": 4.61, "r²SCAN+rVV10": 4.91}, "top_layer's_d_band_centre_from_the_Fermi_level_eV": {"RPBE": {"Co": -1.32}}, "largest_Hirshfeld_moment_of_an_atom_muB": {"RPBE": 1.84, "r²SCAN+rVV10": 1.9}}, "free_atom": {"moment_muB": {"RPBE": 1.0, "r²SCAN+rVV10": 1.0}}, "run_times": ["r²SCAN+rVV10 relaxation of a bulk metal in the DFT code (2 atoms): 14 s on 8 vCPUs (AMD EPYC).", "r²SCAN+rVV10 relaxation of a clean slab (64 atoms): 329 s on 16 vCPUs (AMD EPYC).", "RPBE relaxation of a bulk metal in the DFT code (2 atoms): 13 s on 8 vCPUs (AMD EPYC).", "RPBE relaxation of a clean slab, 2 runs (64 atoms): 28 to 183 s each on 16 vCPUs (AMD EPYC).", "search for sites and paths on the learned potential PET-OMat-S v1.0.0 (65 atoms): 84 s on 8 vCPUs (Intel Xeon).", "RPBE single points that steer the search in the DFT code, 3 runs (65 atoms): 115 to 181 s each on 16 vCPUs (AMD EPYC 9755, Intel Xeon 6975P-C).", "search for sites and paths on the learned potential PET-OMat-S v1.0.0, corrected to the DFT points so far, 3 runs (65 atoms): 79 to 150 s each on 8 vCPUs (AMD EPYC, Intel Xeon).", "RPBE points that settle a minimum, and its search for lower states, in the DFT code, 2 runs (65 atoms): 145 to 352 s each on 16 vCPUs (AMD EPYC, Intel Xeon).", "RPBE points that settle a saddle, and its search for lower states, in the DFT code (65 atoms): 313 s on 16 vCPUs (AMD EPYC).", "RPBE single point of a clean slab, with the search for lower states, in the DFT code (64 atoms): 162 s on 16 vCPUs (AMD EPYC).", "RPBE states of a free atom in the DFT code (1 atoms): 9 s on 8 vCPUs (AMD EPYC).", "RPBE single points for the adatom's vibrations in the DFT code, 2 runs (65 atoms): 305 to 694 s each on 16 vCPUs (AMD EPYC, Intel Xeon).", "r²SCAN+rVV10 single point of a clean slab, with the search for lower states, in the DFT code (64 atoms): 277 s on 16 vCPUs (AMD EPYC).", "r²SCAN+rVV10 states of a free atom in the DFT code (1 atoms): 33 s on 8 vCPUs (AMD EPYC).", "r²SCAN+rVV10 points that settle a minimum, and its search for lower states, in the DFT code, 2 runs (65 atoms): 441 to 1,039 s each on 16 vCPUs (Intel Xeon).", "r²SCAN+rVV10 points that settle a saddle, and its search for lower states, in the DFT code (65 atoms): 1,593 s on 16 vCPUs (Intel Xeon)."]}